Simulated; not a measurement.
{"formula": "Sr2MgPd3Ga4", "space_group": "P-4m2", "property": "electric field gradients and quadrupole couplings", "method": {"name": "r²SCAN", "program": "our DFT code", "known_error": "In our tests on 74 crystals, 83 quadrupole couplings of various elements lay typically 10% from the measured ones, and within 25% four times in five, though small ones can be far off."}, "notes": ["The gradients are for atoms at rest. Vzz is the tensor's principal value of largest size. A coupling is the size of eQVzz/h, for the isotope's tabulated quadrupole moment Q (Stone, IAEA, INDC(NDS)-0833, 2021). A site's number counts its element's sites in the structure's order."], "caution": "Some of these results are doubtful; see the notes after them.", "values": {"sites": {"Sr": {"Vzz_1e21_V_per_m2": 3.04, "asymmetry": 0.0, "isotope": "87Sr", "quadrupole_coupling_size_MHz": 22.5, "highest_NQR_line_MHz": 3.74}, "Mg": {"Vzz_1e21_V_per_m2": 0.09, "asymmetry": 0.0, "isotope": "25Mg", "quadrupole_coupling_size_MHz": 0.44, "highest_NQR_line_MHz": 0.132}, "Pd1": {"Vzz_1e21_V_per_m2": 1.66, "asymmetry": 0.0, "isotope": "105Pd", "quadrupole_coupling_size_MHz": 26.5, "highest_NQR_line_MHz": 7.96}, "Pd2": {"Vzz_1e21_V_per_m2": -1.97, "asymmetry": 0.01, "isotope": "105Pd", "quadrupole_coupling_size_MHz": 31.5, "highest_NQR_line_MHz": 9.45}, "Ga1": {"Vzz_1e21_V_per_m2": -2.68, "asymmetry": 0.0, "Vzz_axis": "along c", "isotope": "69Ga", "quadrupole_coupling_size_MHz": 11.1, "highest_NQR_line_MHz": 5.54}, "Ga2": {"Vzz_1e21_V_per_m2": -1.51, "asymmetry": 0.0, "Vzz_axis": "along c", "isotope": "69Ga", "quadrupole_coupling_size_MHz": 6.26, "highest_NQR_line_MHz": 3.13}, "Ga3": {"Vzz_1e21_V_per_m2": -1.75, "asymmetry": 0.79, "Vzz_axis": "along c (towards a neighbouring Pd)", "isotope": "69Ga", "quadrupole_coupling_size_MHz": 7.22, "highest_NQR_line_MHz": 3.97}}}, "structure": {"cell": {"a": 4.372, "c": 10.835}, "sites": [["Sr", "2g", 0, 0.5, 0.2584], ["Mg", "1a", 0, 0, 0], ["Pd", "1b", 0.5, 0.5, 0], ["Pd", "2g", 0, 0.5, 0.6233], ["Ga", "1c", 0.5, 0.5, 0.5], ["Ga", "1d", 0, 0, 0.5], ["Ga", "2g", 0, 0.5, 0.8591]], "relaxed_in": "r²SCAN", "starting_structure": "a calculated one from the Alexandria database"}, "ground_state": {"method": "r²SCAN", "program": "our DFT code", "energy_above_hull_meV_per_atom": 82, "magnetic_order": "none"}, "notes_on_the_results": {"notes": ["At Ga1, a coarser mesh of k-points changes the gradient by 7%.", "At Ga2, a coarser mesh of k-points changes the gradient by 16%.", "At Ga3, a coarser mesh of k-points changes the gradient by 7%.", "By Löwdin's projections, Ga1's p orbital along the axis of Vzz holds 0.76 electrons, and the two across it 0.66 each on average; Ga2's p orbital along the axis of Vzz holds 0.74 electrons, and the two across it 0.67 each on average; Ga3's p orbital along the axis of Vzz holds 0.84 electrons, and the two across it 0.85 each on average. These counts move charge from anions to cations, so they compare only between sites with like neighbours, and to about 0.03 electron. In our tests an imbalance of under 0.2 electron followed the gradient poorly.", "The gradient at Pd1 and Pd2 is what is left of large parts that cancel. In our repeats of gradients over 0.3 × 10²¹ V/m² that passed our other checks, our DFT code's and VASP's sizes differed by over a quarter at 3 of 36 sites of Pd and 12 of 55 of Pt.", "At Sr, Mg, Pd1 and Pd2, a coarser mesh of k-points may change the gradient by up to a quarter, or by 0.04 × 10²¹ V/m² where it is small."]}, "run_times": {"this_property": ["Our DFT code, r²SCAN single point with electric field gradients, 2 runs (10 atoms): 8 s (968 k-points) and 24 s (1,960 k-points) on 16 vCPUs (AMD EPYC).", "Our DFT code, r²SCAN single point (10 atoms, 432 k-points): 36 s on 4 vCPUs (AMD EPYC).", "Together these used 11 vCPU-minutes."]}}